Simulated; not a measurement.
{"formula": "RbPTeO5", "space_group": "P-1", "property": "relaxed structure and formation energy", "method": {"name": "r²SCAN", "program": "dft", "known_error": "On oxides and halides in our tests, it missed measured formation enthalpies by 0.07 eV per atom and volumes by 1% on average. Its competing phases and elements may have used any of our builds. Put on one zero, their energies agreed within 0.13 meV per atom in nine of ten, but about one magnetic run in fifty ended in another state."}, "notes": ["A learned potential took the relaxation's first steps, and DFT finished it. No distortion of lower symmetry was looked for, except any that an order of spins or orbitals brings, so the crystal may be unstable against one.", "The values with spin–orbit coupling rest on a further run, with no atom moved. All the others leave it out.", "The hull is built from a list of measured and predicted phases of these elements, in the same method. Most of those were relaxed by a learned potential and then loosely by DFT, which in a few left the potential's cell as it was.", "A label such as O1 counts that element's sites, in the structure's order.", "Our list of phases has no other structure of this formula, so none was compared.", "The gap in r²SCAN is typically 20 to 30% too narrow, by our tests."], "structure": {"cell": {"a": 6.575, "b": 6.845, "c": 7.476, "alpha": 115.11, "beta": 101.68, "gamma": 106.92}, "sites": [["Rb", "2i", 0.146, 0.3024, 0.3415], ["P", "2i", 0.1474, 0.3365, 0.8289], ["Te", "2i", 0.4327, 0.8421, 0.2474], ["O", "2i", 0.0933, 0.8182, 0.1938], ["O", "2i", 0.1527, 0.5082, 0.7549], ["O", "2i", 0.2348, 0.15, 0.7089], ["O", "2i", 0.3013, 0.4742, 0.0744], ["O", "2i", 0.4409, 0.7989, 0.4816]], "relaxed_in": "r²SCAN", "before_relaxation": {"source": "a guess, made by putting other elements into another crystal's structure, and relaxing or resizing it with learned potentials", "space_group": "P-1", "cell": {"a": 6.599, "b": 6.827, "c": 7.535, "alpha": 114.25, "beta": 101.26, "gamma": 108.08}, "sites": [["Rb", "2i", 0.1454, 0.304, 0.3516], ["P", "2i", 0.1463, 0.3427, 0.8321], ["Te", "2i", 0.4343, 0.8403, 0.2496], ["O", "2i", 0.0986, 0.8192, 0.1977], ["O", "2i", 0.1572, 0.5234, 0.7665], ["O", "2i", 0.2341, 0.162, 0.7111], ["O", "2i", 0.2942, 0.471, 0.0746], ["O", "2i", 0.4416, 0.7945, 0.4808]]}}, "values": {"formation_energy_eV_per_atom": -1.943, "energy_above_hull_meV_per_atom": 0, "cohesive_energy_eV_per_atom": 4.52, "band_gap_eV": 4.48, "gap_is_direct": false, "least_direct_gap_eV": 4.58, "density_g_per_cm3": 3.99, "volume_Å3_per_atom": 16.88, "magnetic_order": "none", "formation_energy_with_spin_orbit_eV_per_atom": -1.935, "band_gap_with_spin_orbit_eV": 4.43, "least_direct_gap_with_spin_orbit_eV": 4.52, "dimensions_of_bonding": 3, "is_polar": false, "nearest_neighbours_Å": {"P–O": 1.49, "Te–O": 1.89, "Rb–O": 2.78}, "neighbours": {"Rb": "9 O at 2.78 to 3.61 Å [2 more O at 4.20 to 4.29 Å]", "P": "4 O (1 at 1.49, 2 at 1.56 and 1 at 1.58 Å)", "Te": "5 O at 1.89 to 2.18 Å", "O1": "1 P at 1.56 Å, 1 Te at 2.13 Å (P–O–Te 142°) and 2 Rb at 2.90 and 3.61 Å", "O2": "1 P at 1.49 Å and 2 Rb at 2.78 and 2.79 Å", "O3 and O4": "1 P at 1.56 to 1.58 Å, 1 Te at 2.07 to 2.12 Å (P–O–Te 119 to 133°) and 1 Rb at 2.92 to 3.18 Å", "O5": "2 Te at 1.89 and 2.18 Å (104° apart) and 2 Rb at 2.95 and 3.17 Å"}, "shortest_distances_of_other_pairs_Å": {"Rb–P": 3.55, "Rb–Te": 4.01}, "lowest_mixture_of_other_formulas": [{"formula": "RbPO3", "space_group": "P2_1/c", "share_of_atoms": 0.625, "formation_energy_eV_per_atom": -2.446, "structure_is_from": "the Materials Project"}, {"formula": "TeO2", "space_group": "P4_32_12", "share_of_atoms": 0.375, "formation_energy_eV_per_atom": -1.056, "structure_is_from": "the Materials Project"}], "energy_above_that_mixture_meV_per_atom": -17}, "notes_on_the_results": {"notes": ["Through its 4 O, P shares corners with 3 Te. Through its 5 O, Te shares an edge with 1 Te, and corners with 3 P. That count leaves out Rb.", "The formation energy is relative to bcc Rb, black P (measured enthalpies usually start from red P or else from white P, which lies higher), trigonal Te and O₂ molecules.", "The relaxed crystal is itself among the listed phases, one built by analogy with a form of NaPTeO₅.", "No moments survive from a start with parallel spins.", "The band gap is indirect, from a point near k = (0.44, −0.31, 0.23) to a point near k = (−0.31, 0.33, 0.39). The least direct gap lies at a point near k = (0.45, −0.46, 0.54). Here k is in the reciprocal axes of the conventional cell."]}, "run_times": {"relaxation_and_ground_state": ["The learned potential PET-MAD, first guess at the structure, which DFT may not use (16 atoms): 19 s on 4 vCPUs (AMD EPYC).", "r²SCAN single point, 2 runs (16 atoms): 6 s (36 k-points, spin-polarised) and 6 s (150 k-points) on 16 vCPUs (AMD EPYC).", "r²SCAN single point (16 atoms, 3×3×3 k-mesh): 15 s on 4 vCPUs (Intel Xeon).", "r²SCAN relaxation (16 atoms, 36 k-points, 11 steps): 19 s on 16 vCPUs (AMD EPYC).", "r²SCAN single point with band energies, 3 runs (16 atoms, 36 k-points): from 6 s (bands at 30 k-points) to 10 s (bands at 67 k-points) on 16 vCPUs (AMD EPYC), summing to 24 s.", "r²SCAN+SOC single point with band energies (16 atoms, 3×3×3 k-mesh, bands at 17 k-points): 8 s on 16 vCPUs (AMD EPYC).", "Together these used 19 vCPU-minutes."]}}